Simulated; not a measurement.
{"formula": "YRh2Ga2", "space_group": "P4/nmm", "property": "electric field gradients and quadrupole couplings", "method": {"name": "r²SCAN", "program": "dft", "known_error": "In our tests on 74 crystals, 83 quadrupole couplings of various elements lay typically 10% from the measured ones, and within 25% four times in five, though small ones can be far off."}, "notes": ["The gradients are for atoms at rest. Vzz is the tensor's principal value of largest size. A coupling is the size of eQVzz/h, for the isotope's tabulated quadrupole moment Q (Stone, IAEA, INDC(NDS)-0833, 2021). A site's number counts its element's sites in the structure's order."], "caution": "Some of these results are doubtful; see the notes after them.", "structure": {"origin_choice": 2, "cell": {"a": 4.242, "c": 9.86}, "sites": [["Y", "2c", 0.25, 0.25, 0.2365], ["Rh", "2a", 0.75, 0.25, 0], ["Rh", "2c", 0.25, 0.25, 0.6283], ["Ga", "2b", 0.75, 0.25, 0.5], ["Ga", "2c", 0.25, 0.25, 0.874]], "relaxed_in": "r²SCAN", "starting_structure": "a calculated one from the Open Quantum Materials Database"}, "values": {"sites": {"Y": {"Vzz_1e21_V_per_m2": 0.48, "asymmetry": 0.0}, "Rh1": {"Vzz_1e21_V_per_m2": 8.78, "asymmetry": 0.0}, "Rh2": {"Vzz_1e21_V_per_m2": -1.85, "asymmetry": 0.0}, "Ga1": {"Vzz_1e21_V_per_m2": -0.97, "asymmetry": 0.0, "Vzz_axis": "along c", "isotope": "69Ga", "quadrupole_coupling_size_MHz": 3.99, "highest_NQR_line_MHz": 2.0}, "Ga2": {"Vzz_1e21_V_per_m2": -3.02, "asymmetry": 0.0, "Vzz_axis": "along c (towards a neighbouring Rh)", "isotope": "69Ga", "quadrupole_coupling_size_MHz": 12.5, "highest_NQR_line_MHz": 6.24}}}, "ground_state": {"method": "r²SCAN", "program": "dft", "energy_above_hull_meV_per_atom": 10, "magnetic_order": "none"}, "notes_on_the_results": {"notes": ["At Ga1, a coarser mesh of k-points changes the gradient by 9%.", "By Löwdin's projections, Ga1's p orbital along the axis of Vzz holds 0.79 electrons, and the two across it 0.69 each on average; Ga2's p orbital along the axis of Vzz holds 0.82 electrons, and the two across it 0.79 each on average. These counts move charge from anions to cations, so they compare only between sites with like neighbours, and to about 0.03 electron. In our tests an imbalance of under 0.2 electron followed the gradient poorly.", "At Y, Rh1 and Rh2, a coarser mesh of k-points may change the gradient by up to a quarter, or by 0.04 × 10²¹ V/m² where it is small.", "The remaining notes are on the crystal's structure and ground state.", "Another structure of this formula, one from Alexandria in space group I4/mmm, lies 7 meV per atom below the crystal."]}, "run_times": {"this_property": ["r²SCAN single point with electric field gradients (10 atoms, 2,250 k-points): 20 s on 16 vCPUs (AMD EPYC).", "r²SCAN single point with electric field gradients (10 atoms, 1,024 k-points): 28 s on 4 vCPUs (AMD EPYC).", "r²SCAN single point (10 atoms, 486 k-points): 15 s on 4 vCPUs (AMD EPYC).", "Together these used 8.2 vCPU-minutes."]}}